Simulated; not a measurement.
{"formula": "WSe2", "space_group": "P6_3/mmc", "property": "the paramagnet's gap, local moments and mass enhancement, from its d electrons' repulsion", "method": {"name": "DFT+DMFT, starting from the crystal as relaxed in r²SCAN+rVV10", "program": "w2dynamics 1.1.5; Quantum ESPRESSO 7.5; TRIQS 4.0.2", "settings": {"double_counting": "fixed", "bands": "pbesol", "kelvin": 600, "anion_u": true}, "run_in": "PBEsol+DMFT at 600 K with a fixed double counting", "by_quantity": ["band gap: PBEsol+DMFT at 600 K with a fixed double counting, paramagnetic"], "in_general": "Dynamical mean-field theory solves open d shells' density–density repulsion by quantum Monte Carlo, without magnetic order, spin–orbit coupling or correlations between atoms. It starts from DFT, with a fixed U lowering anions' p levels. U is from linear response (±0.5 eV), and J 70% of the atom's. Gaps are mostly within 1 eV of measurement (Fe₂O₃'s is nearly doubled), γ within about threefold. Some Mott insulators stay metallic. This calculation starts from PBEsol's bands. In our tests its gaps on r²SCAN's and PBEsol's bands differed by up to about 0.8 eV, either way. On r²SCAN's its γ was lower in 9 of 10 metals, typically by 15%, and so further below measurement in 8. On r²SCAN's bands over a third of the high-spin oxides of Mn, Fe and Co didn't settle, and so got no values. On PBEsol's, the fluoride MnF₂'s gap is 2 to 4 eV too narrow. Quantum ESPRESSO gives the bands and U. TRIQS gives the orbitals and lattice sums, and w2dynamics the Monte Carlo, which TRIQS repeats. Our own scripts run the loop, fit the self-energy, and derive gaps, masses and γ.", "caveats": ["A broad band may give none, though it holds many states. The gap is found from a self-energy that is continued from imaginary frequencies, so gaps that differ by under about 0.4 eV may differ only by noise.", "Hund's coupling, the double counting and the use of a U on anions were chosen here to suit measured gaps, masses and heat capacities, perhaps including this crystal's."]}, "structure": {"cell": {"a": 3.3, "c": 13.149}, "sites": [["W", "2c", "1/3", "2/3", 0.25], ["Se", "4f", "1/3", "2/3", 0.6233]], "relaxed_in": "r²SCAN+rVV10", "starting_structure": "a measured one from the Crystallography Open Database"}, "values": {"paramagnet's_state_by_DMFT_(insulator_semimetal_bad_metal_damped_metal_or_Fermi_liquid)": "insulator", "paramagnet's_gap_by_DMFT_in_eV": 1, "magnetic_ions'_share_of_the_states_at_the_poorer_edge_of_the_gap_by_DMFT_taken_as_0_if_there_is_no_gap_or_a_wide_band_sets_it_in_%": 0, "mass_enhancement_by_DMFT": null, "electronic_heat_capacity_coefficient_γ_by_DMFT_per_formula_unit_in_mJ/(mol_K²)": null, "paramagnet's_largest_lasting_local_moment_along_one_axis_by_DMFT_in_μB": 0, "largest_instantaneous_local_moment_along_one_axis_by_DMFT_in_μB": 1.72}, "notes_on_the_results": {"notes": ["DFT+DMFT of the paramagnet at 600 K, by w2dynamics and TRIQS on Quantum ESPRESSO's PBEsol bands without spin. The p levels are lowered by a fixed U, from linear response in other compounds: 3 eV on Se. The d shells have U from linear response and J at 70% of the free atom's: 3.0 and 0.49 eV for W. Spin–orbit coupling is left out, though in W it can decide the state. The double counting is fixed at the bands' own d counts, which holds the shells near those, in place of the density's feedback.", "The paramagnet is an insulator, with a gap of 1.0 eV, where the bands have a gap of 1.0 eV. In their nearest 0.5 eV, the main bodies of states are 71% W d on the filled side and 67% W d on the empty one. They begin 0.4 eV further apart than the gap's edges, so the few states that set it may be of another kind.", "W's d shell holds 4.80 electrons with its share of the bonds (4.81 in the bands), and that number fluctuates by ±1.15. Electrons in each orbital, lowest level first (x lies along a, and z at right angles to a and b): dz² 1.12; dx²−y² and dxy 1.00 × 2; dxz and dyz 0.84 × 2.", "W's moment is 1.72 μB at any instant, as a root mean square along one axis, and 0.00 μB of that lasts rather than being screened. Its d states peak at about −2.8, −1.4 and +1.7 eV from the middle of the gap. Peaks that lie over 1 eV away are rough, and may merge. A broad band may give none, though it holds many states. The gap is found from a self-energy that is continued from imaginary frequencies, so gaps that differ by under about 0.4 eV may differ only by noise."], "on_the_method": {"caveats": ["In their nearest 0.5 eV, the main bodies of states are 71% W d on the filled side and 67% W d on the empty one. They begin 0.4 eV further apart than the gap's edges, so the few states that set it may be of another kind."]}}, "run_times": {"this_calculation": ["Quantum ESPRESSO, DFPT@PBEsol linear-response Hubbard U with its ground state (6 atoms, 1 perturbed atom, coarse k- and q-meshes): 58 s on 16 vCPUs (Intel Xeon)."]}}